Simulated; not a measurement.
{"formula": "K2PuO2Cl4", "space_group": "C2/m", "property": "band gap", "method": {"name": "HSE06, without phonons or spin–orbit coupling", "program": "dft", "known_error": "We have no test on such magnets, and in our tests on four magnetic dioxides of actinides HSE06 missed the measured gap by 0.3 eV on average."}, "notes": ["The least direct gap is taken within one spin.", "Spin–orbit coupling, which is left out, splits a partly filled f shell, and may change this gap markedly.", "Coordinates of k are in the reciprocal axes of the conventional cell.", "The remaining notes are on the crystal's structure and ground state.", "A partly filled 5f shell has several states in r²SCAN, and a calculation can end in one that is up to 0.1 eV per atom above the lowest, with another gap and another ranking of the magnetic orders.", "r²SCAN puts the filled 5f levels of plutonium too high and the empty ones too low, so the real gap may be much wider than r²SCAN's, as it was by 1.5 to 2 eV in our tests of three dioxides.", "r²SCAN+rVV10 can choose the wrong magnetic order, or give one to a crystal that really has none."], "caution": "The crystal's structure or ground state is in some doubt; see the notes after the results.", "values": {"band_gap_eV": 2.62, "gap_type": "indirect", "valence_top_at": "zone-boundary point k = (0, 0, 0.5)", "conduction_bottom_at": "zone-boundary point k = (0.5, 0.5, 0)", "least_direct_gap_eV": 2.76, "least_direct_gap_at": "zone-boundary point k = (0, 0, 0.5)", "band_gap_with_spin_orbit_eV": null}, "structure": {"cell": {"a": 11.076, "b": 7.435, "c": 5.277, "beta": 85.48}, "sites": [["K", "4i", 0.3437, 0, 0.2852], ["Pu", "2a", 0, 0, 0], ["O", "4i", 0.1183, 0, 0.7633], ["Cl", "8j", 0.115, 0.2621, 0.2282]], "relaxed_in": "r²SCAN+rVV10", "starting_structure": "a calculated one, made by putting other elements into a structure from the Materials Project or the Crystallography Open Database and relaxing it with the learned potential PET-OMat"}, "ground_state": {"method": "r²SCAN+rVV10", "program": "dft", "energy_above_hull_meV_per_atom": 0, "band_gap_eV": 1.23, "band_gap_with_spin_orbit_eV": 1.24, "magnetic_order": "ferromagnetic", "kind_of_order_is_decided_in_this_method": false}, "notes_on_the_results": {"notes": ["Both edges belong to the majority spin.", "HSE06 with spin–orbit coupling isn't set up here for magnets. The change that the coupling makes in r²SCAN+rVV10 would leave a gap of 2.63 eV, but what it does to this partly filled shell there needn't hold in HSE06.", "The remaining notes are on the crystal's structure and ground state.", "The ground state's moments on plutonium are the spins alone, without the orbital moments that spin–orbit coupling brings. The real moments on plutonium, and their order, may be quite different, or they may vanish.", "The magnetic order is undecided, since the lowest states are too close to rank with confidence.", "The gap depends on the order: in r²SCAN+rVV10 and on the same k-points, another state, with opposed spins and no net moment, has a gap that is 0.06 eV wider."]}, "run_times": {"this_property": ["HSE06 single point with band energies, 2 runs (9 atoms, 36 k-points, bands at 4 k-points, spin-polarised): 1.7 min each on 16 vCPUs (Intel Xeon).", "PBEsol+U single point, 3 runs (9 atoms, 12 k-points, spin-polarised): 4 to 19 s each on 4 vCPUs (Intel Xeon), summing to 33 s.", "PBEsol+U search for the lowest filling of the orbitals (9 atoms, 12 k-points, spin-polarised, light settings): 24 s on 4 vCPUs (Intel Xeon).", "Together these used 58 vCPU-minutes."]}}